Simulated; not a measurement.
{"formula": "Ag3IrBr2F6", "space_group": "C2/m", "property": "electric field gradients and quadrupole couplings", "method": {"name": "r²SCAN", "program": "dft", "known_error": "These runs use the DFT code's usual PAW data, as the ground state did."}, "notes": ["The gradients are for atoms at rest. Vzz is the tensor's principal value of largest size. A coupling is the size of eQVzz/h, for the isotope's tabulated quadrupole moment Q (Stone, IAEA, INDC(NDS)-0833, 2021). A site's number counts its element's sites in the structure's order.", "Spin–orbit coupling is left out, which can move the gradients at and beside Ir. In our tests it moved some heavy elements' by next to nothing, and Bi's in Bi₂Se₃ by over half.", "The gradients are those of the magnetic state, whose order, uneven filling of the orbitals or slight distortion can give a site a gradient or an asymmetry that the structure's symmetry forbids. Where it makes a site's atoms differ, the largest is given. An NQR line leaves out the hyperfine field of that order, which would split it.", "The gradient at Ir depends on how its open d shell is filled, which spin–orbit coupling, left out here, can change. In our tests on four salts of Fe with nearly degenerate d orbitals, the splittings were mostly 1.6 to 3 times too large.", "The remaining notes are on the crystal's structure and ground state.", "The magnetic orders were compared without spin–orbit coupling, which is strong on Ir, and can change which is lowest.", "r²SCAN can choose the wrong magnetic order, or give one to a crystal that really has none."], "caution": "The crystal's structure or ground state is in some doubt; see the notes after the results.", "structure": {"cell": {"a": 13.439, "b": 6.741, "c": 4.721, "beta": 88.87}, "sites": [["Ag", "2a", 0, 0, 0], ["Ag", "4f", 0.25, 0.25, 0.5], ["Ir", "2d", 0, 0.5, 0.5], ["Br", "4i", 0.1883, 0, 0.1323], ["F", "4i", 0.3862, 0, 0.739], ["F", "8j", 0.0653, 0.2925, 0.7076]], "relaxed_in": "r²SCAN", "starting_structure": "a calculated one from the Alexandria database"}, "values": {"sites": {"Ag1": {"Vzz_1e21_V_per_m2": -6.27, "asymmetry": 0.42}, "Ag2": {"Vzz_1e21_V_per_m2": -9.53, "asymmetry": 0.37}, "Ir": {"Vzz_1e21_V_per_m2": 27.7, "asymmetry": 0.56, "Vzz_axis": "towards a neighbouring F", "isotope": "191Ir", "quadrupole_coupling_size_MHz": 546, "highest_NQR_line_MHz": 287}, "Br": {"Vzz_1e21_V_per_m2": 19.9, "asymmetry": 0.6, "isotope": "79Br", "quadrupole_coupling_size_MHz": 148, "highest_NQR_line_MHz": 78.5}, "F1": {"Vzz_1e21_V_per_m2": 14.4, "asymmetry": 0.01}, "F2": {"Vzz_1e21_V_per_m2": 16.8, "asymmetry": 0.62}}}, "ground_state": {"method": "r²SCAN", "program": "dft", "energy_above_hull_meV_per_atom": 0, "magnetic_order": "antiferromagnetic"}, "notes_on_the_results": {"notes": ["By Löwdin's projections in the DFT code, Ir's d orbitals hold 6.54 electrons, and dxy + dx²−y² − (dxz + dyz)/2 − dz² is +0.48, with z along the axis of Vzz. These counts move charge from anions to cations, so they compare only between sites with like neighbours, and to about 0.03 electron. A positive imbalance makes Vzz more positive, but uneven p orbitals, which aren't counted, often outweigh it.", "The gradient at Ir is less sure than the known error says.", "The remaining notes are on the crystal's structure and ground state.", "Without a U, the gap in r²SCAN of a compound with moments on an open d shell can be several times too narrow.", "We don't give the band gap with spin–orbit coupling, which is in doubt."]}, "run_times": {"this_property": ["r²SCAN single point with electric field gradients (24 atoms, 448 k-points, spin-polarised): 1.8 min on 16 vCPUs (Intel Xeon).", "r²SCAN single point with electric field gradients on a coarser k-mesh as a check (24 atoms, 216 k-points, spin-polarised): 2.4 min on 16 vCPUs (Intel Xeon).", "r²SCAN single point (24 atoms, 216 k-points, spin-polarised): 2.1 min on 16 vCPUs (Intel Xeon).", "Together these used 1.7 vCPU-hours."]}}